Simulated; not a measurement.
{"formula": "CrWF6", "space_group": "R-3", "property": "phonon spectrum", "method": {"name": "harmonic phonons by finite displacements in r²SCAN+U", "program": "The DFT code for the forces and phonopy 4.13 for the interpolation, with our own scripts for the force constants and sums", "known_error": "In our tests of r²SCAN on magnetic insulators, mostly with a U, the highest optical frequency at Γ, without any longitudinal shift, was typically 1% from the measured one and at worst 35% (17 crystals), and the entropy, which lacks the spins' part, up to 22% too low (4)."}, "notes": ["The force constants are from frozen waves at 4 distinct wavevectors, on a superlattice that is at least 10 Å across.", "The LO–TO splitting is from Born charges and ε∞ found by perturbation theory with PBEsol+U, on the crystal as relaxed in PBEsol+U, with a U of 2.8 eV on Cr and 6.2 eV on W, so the longitudinal modes and the highest frequency are less sure than the rest.", "The optical frequencies at Γ are without the shift of the longitudinal modes.", "The sums over the modes are given whether or not the crystal survives to each temperature, and leave out anharmonicity, thermal expansion and the spins' part.", "The forces are those of its calculated ferrimagnetic order at 0 K.", "An instability between the calculated wavevectors could be missed, as could a weak one to a uniform strain.", "The Debye temperature is that of a Debye spectrum with the same mean frequency, and can lie far from the usual one, which rests on the sound waves.", "The dispersion's lines are in the reciprocal axes of the conventional cell, and run from Γ up to the wave that doubles the primitive cell. A point with * is interpolated, which is least sure for the lowest branches, and can make a real mode imaginary. At ζ = 0 the longitudinal modes have their shift for that direction.", "Wavevectors q are in the reciprocal axes of the conventional cell.", "The values leave out spin–orbit coupling.", "The remaining notes are on the crystal's structure and ground state.", "The gap in r²SCAN+U may be too narrow, but a U on Mo or W can also open a gap in a crystal that is really a metal.", "The magnetic orders were compared without spin–orbit coupling, which is strong on W, and can change which is lowest.", "r²SCAN+U can choose the wrong magnetic order, or give one to a crystal that really has none."], "caution": "The crystal's structure or ground state is in some doubt; see the notes after the results.", "values": {"has_imaginary_modes": false, "highest_frequency_cm-1": 669, "optical_frequencies_at_gamma_cm-1": [138, 138, 188, 188, 196, 224, 226, 226, 262, 265, 287, 287, 374, 381, 381, 518, 518, 520, 538, 538, 627], "highest_longitudinal_frequency_at_gamma_cm-1": 665, "frequencies_at_zone_boundary_cm-1": {"q = (0, 1/2, 1)": [70, 74, 101, 111, 124, 166, 180, 183, 188, 226, 243, 248, 270, 273, 295, 380, 396, 422, 519, 521, 525, 538, 599, 617], "q = (1/2, 0, 1/2)": [85, 98, 118, 126, 128, 143, 156, 187, 200, 209, 244, 252, 287, 310, 331, 350, 371, 393, 505, 506, 555, 558, 613, 654], "q = (0, 0, 3/2)": [97, 97, 119, 121, 121, 145, 186, 186, 202, 202, 221, 239, 313, 313, 316, 369, 369, 371, 505, 505, 556, 556, 621, 669]}, "dispersion_cm-1": {"(ζ, 0, 0)": {"ζ = 0": [0, 0, 0, 138, 138, 188, 191, 196, 224, 226, 230, 262, 265, 287, 287, 374, 381, 387, 518, 520, 538, 538, 627, 649], "ζ = 3/8*": [58, 79, 95, 129, 141, 157, 166, 185, 204, 215, 240, 254, 276, 302, 316, 360, 379, 396, 506, 512, 545, 553, 619, 648], "ζ = 3/4*": [64, 88, 111, 134, 143, 150, 167, 173, 206, 221, 222, 256, 279, 301, 319, 365, 375, 400, 501, 524, 531, 556, 618, 650], "ζ = 9/8*": [69, 77, 98, 131, 138, 163, 174, 184, 207, 211, 222, 248, 296, 299, 312, 369, 379, 384, 505, 510, 548, 551, 623, 660], "ζ = 3/2": [70, 74, 101, 111, 124, 166, 180, 183, 188, 226, 243, 248, 270, 273, 295, 380, 396, 422, 519, 521, 525, 538, 599, 617]}, "(ζ, ζ, 0)": {"ζ = 0": [0, 0, 0, 138, 138, 188, 191, 196, 224, 226, 230, 262, 265, 287, 287, 374, 381, 387, 518, 520, 538, 538, 627, 649], "ζ = 1/6*": [40, 64, 76, 135, 142, 167, 174, 187, 204, 217, 240, 259, 267, 306, 309, 361, 377, 394, 505, 520, 539, 552, 621, 650], "ζ = 1/4*": [60, 91, 105, 127, 138, 151, 164, 178, 199, 225, 239, 258, 265, 308, 315, 355, 384, 401, 503, 519, 535, 554, 618, 643], "ζ = 1/3*": [78, 93, 100, 128, 137, 147, 164, 172, 198, 232, 234, 257, 267, 293, 307, 364, 396, 408, 506, 518, 530, 551, 615, 629], "ζ = 1/2": [70, 74, 101, 111, 124, 166, 180, 183, 188, 226, 243, 248, 270, 273, 295, 380, 396, 422, 519, 521, 525, 538, 599, 617]}, "(0, 0, ζ)": {"ζ = 0": [0, 0, 0, 138, 138, 188, 188, 201, 224, 226, 226, 262, 272, 287, 287, 375, 381, 381, 518, 518, 538, 538, 627, 665], "ζ = 3/8*": [31, 31, 35, 138, 138, 187, 187, 196, 221, 221, 224, 256, 282, 292, 292, 375, 379, 379, 514, 514, 543, 543, 626, 666], "ζ = 3/4*": [59, 59, 68, 137, 137, 181, 186, 186, 212, 212, 222, 248, 297, 301, 301, 374, 376, 376, 508, 508, 550, 550, 624, 667], "ζ = 9/8*": [83, 83, 99, 129, 129, 161, 185, 185, 205, 205, 221, 242, 310, 310, 310, 371, 371, 372, 505, 505, 555, 555, 622, 668], "ζ = 3/2": [97, 97, 119, 121, 121, 145, 186, 186, 202, 202, 221, 239, 313, 313, 316, 369, 369, 371, 505, 505, 556, 556, 621, 669]}}, "density_of_states": {"bin_width_cm-1": 40, "percent_of_modes": [1, 5, 7, 12, 9, 11, 8, 9, 1, 9, 2, 0, 7, 10, 0, 6, 2]}, "mean_frequency_cm-1": 305, "mean_frequency_by_element_cm-1": {"Cr": 344, "W": 161, "F": 323}, "debye_temperature_of_the_mean_frequency_K": 585, "widest_gap_cm-1": 79, "branch_groups": [{"branches": 15, "range_cm-1": [0, 331], "kinetic_energy_percent": {"F": 75, "W": 18}}, {"branches": 3, "range_cm-1": [350, 422], "kinetic_energy_percent": {"F": 55, "Cr": 36}}, {"branches": 4, "range_cm-1": [501, 558], "kinetic_energy_percent": {"F": 83, "Cr": 15}}, {"branches": 2, "range_cm-1": [599, 669], "kinetic_energy_percent": {"F": 89}}], "zero_point_energy_meV_per_atom": 56.7, "vibrational_free_energy_meV_per_atom": {"50 K": 56, "100 K": 55, "200 K": 43, "298 K": 24, "600 K": -73, "1000 K": -259}, "vibrational_entropy_J_per_K_mol_atoms": {"50 K": 1.7, "100 K": 6.1, "200 K": 15.2, "298 K": 22.7, "600 K": 38.2, "1000 K": 50.5}, "isochoric_heat_capacity_J_per_K_mol_atoms": {"50 K": 3.6, "100 K": 9.5, "200 K": 16.8, "298 K": 20.3, "600 K": 23.6, "1000 K": 24.4}, "isochoric_specific_heat_at_298_K_J_per_g_K": 0.464, "mean_on_site_force_constant_N_per_m": {"Cr": 447, "W": 440, "F": 149}, "rms_displacement_along_one_axis_at_298_K_Å": {"Cr": 0.075, "W": 0.074, "F": 0.11}, "rms_displacement_along_one_axis_at_0_K_Å": {"Cr": 0.038, "W": 0.03, "F": 0.062}, "rms_displacement_by_axis_at_298_K_Å": {"Cr": {"c": 0.072, "perpendicular to c": 0.077}, "W": {"c": 0.071, "perpendicular to c": 0.075}, "F": {"c": 0.114, "perpendicular to c": 0.107}}}, "structure": {"cell": {"a": 5.065, "c": 13.957}, "sites": [["Cr", "3a", 0, 0, 0], ["W", "3b", 0, 0, 0.5], ["F", "18f", 0.0159, 0.3715, 0.7463]], "relaxed_in": "r²SCAN+U (U = 1 eV on Cr and 3 eV on W)", "starting_structure": "a calculated one from the Alexandria database"}, "ground_state": {"method": "r²SCAN+U", "program": "dft", "energy_above_hull_meV_per_atom": 0, "magnetic_order": "ferrimagnetic", "kind_of_order_is_decided_in_this_method": false}, "notes_on_the_results": {"notes": ["The zone's boundary is listed only where a wave doubles the cell. The softest mode there has 63% of its kinetic energy on W, 24% on F and 13% on Cr.", "The remaining notes are on the crystal's structure and ground state.", "The magnetic order is undecided, since the lowest states are too close to rank with confidence."]}, "run_times": {"this_property": ["r²SCAN+U single point (8 atoms, 6×6×6 k-mesh, spin-polarised): 14 s on 4 vCPUs (AMD EPYC).", "r²SCAN+U single point, 42 runs (spin-polarised): from 13 s (8 atoms, 6×6×6 k-mesh) to 28 s (16 atoms, 108 k-points) on 16 vCPUs (AMD EPYC), summing to 14 min.", "PBEsol+U single point, 2 runs (8 atoms, spin-polarised): 6 s (98 k-points) and 12 s (432 k-points) on 4 vCPUs (AMD EPYC).", "PBEsol+U relaxation (8 atoms, 98 k-points, spin-polarised, 6 steps): 11 s on 4 vCPUs (AMD EPYC).", "PBEsol+U single point with band energies, 2 runs (8 atoms, 432 k-points, spin-polarised): 13 s (bands at 28 k-points) and 17 s (bands at 92 k-points) on 4 vCPUs (AMD EPYC).", "PBEsol+U DFPT permittivity and Born charges with their ground state (8 atoms, 98 k-points, further k-points of its own for the field's response, spin-polarised): 13 s on 16 vCPUs (AMD EPYC).", "phonopy, phonon spectrum and thermal properties from given force constants (8 atoms): 5 s on 4 vCPUs (AMD EPYC).", "phonopy, phonon density of states from given force constants (8 atoms): 3 s on 4 vCPUs (AMD EPYC).", "phonopy, phonon dispersion from given force constants (8 atoms): 2 s on 4 vCPUs (AMD EPYC).", "Together these used 3.8 vCPU-hours."]}}